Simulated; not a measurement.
{"material": "Hf0.5Zr0.5O2 with La on 3.12% of the cation sites, Gd on 3.12% of the cation sites and compensating vacancies on 1.56% of the O sites, stress-free", "series": ["Hf0.5Zr0.5O2 with 1 La on cation sites, 1 X on cation sites and 1 anion vacancy, in a cell of 32 formula units, stress-free: the element X changes", "Fluorite oxides with 1 La on cation sites, 1 Gd on cation sites and 1 anion vacancy, in a cell of 32 formula units, stress-free: the host changes", "Hf0.5Zr0.5O2 with 1 X on cation sites, 1 Gd on cation sites and 1 anion vacancy, in a cell of 32 formula units, stress-free: the element X changes", "Hf0.5Zr0.5O2 with n La on cation sites, n Gd on cation sites and n anion vacancies, in a cell of 32 formula units, stress-free: the number n changes"], "method": "Plane-wave PAW DFT in our DFT code, with static nuclei, in a neutral periodic cell of 32 formula units, Hf15Zr15LaGdO63. Structures were searched with the learned potential PET-MAD, which also proposed the steps, and relaxed on r²SCAN+rVV10's forces at the k-point (¼, ¼, ¼). Values in r²SCAN, PBEsol and LDA are each relaxed again in that functional, on its own lattice, and HSE06's are single points on the r²SCAN+rVV10 structures. Energies, gaps and charges are taken on four k-points that include Γ, after a search for lower electronic states, which also tries spin in the main method, and in the others if the gap is narrow. A gap is between the last filled and the first empty level there, a defect's included. The smooth cutoff is centred at 570 eV, or 510 eV in HSE06. The cell's edges are free and its angles held. The polar phase's long axis is a, its polar and spacer layers alternate along b, and its polar axis is c. Space groups are those of the pure oxides. The starting state was tested for a plateau by relaxing its atoms further, towards 0.001 eV/Å, and then its cell if they moved, and any fall of over 0.5 meV per formula unit was kept. The reversed states and any minimum on a route weren't tested so. The cations are in one fixed quasi-random arrangement. The 4f shell of Gd is held in the core. Coordinations are Hoppe's effective ones, with their weighted bond lengths. The dopants' and vacancies' sites aren't searched again in the reversed state, so it can differ in energy. Uniform reversal is a climbing elastic band on which the rows of anions along c are held in step, as is the ions' net shift along a and b. The atoms are otherwise free. A barrier is its top over the starting state. That top wasn't tested for a second unstable direction, so a lower way may lie beside it. The polarisation is half the charge that a reversal moves along c, by Berry phases. Those phases, and the images' and the reversed state's energies, are at (¼, ¼, ¼). The steepest slope is the field along c at which the band's own path would run downhill throughout. Nothing is relaxed in a field, so it only estimates the intrinsic coercive field. Real films switch by nuclei and moving walls, at lower fields. The free path holds no atoms, and its barrier depends on the cell's size. It was searched with PET-MAD, on which its way between the saddles rests. The other methods have only the saddle that is highest in the main one.", "known_errors": ["The checks against measurements give mean differences, for r²SCAN+rVV10 unless another method is named. Our marks were set beforehand. A value's is in brackets, and changes between compositions or stresses have to be within 50% of their size, with 80% going the right way.", "The polarisation by the tetragonal route, against spontaneous ones inferred from Y-doped HfO2 films: 12% off on 3 values (mark 20%). This met our marks.", "That polarisation, against √3 times the remanent one of (111) HfO2 films with Ce, Y or Zr: 2.1 times as large on 5 values (mark 20%); the changes are 46% off; 2 of 2 go the right way. This missed our marks. A remanent value counts only the part of a film that is polar and switches.", "The steepest slope of a uniform reversal's energy against its polarisation, on the route where it's least, against the coercive fields along c of (111) HfO2 films with Ce, Y or Zr: 7.7 times as large on 5 values (mark 50%). This missed our marks. Films switch by nuclei and moving walls.", "Barriers have no measured values. Other dopants weren't checked, nor the effects of vacancies or strain.", "VASP's r²SCAN+rVV10 differs by 4% on 22 barriers (of 74 meV per formula unit on average).", "In undoped crystals, on 24 barriers (of 106 meV per formula unit on average), the differences from the RPA are 5% for r²SCAN+rVV10, 7% for r²SCAN, 5% for PBEsol, 9% for LDA and 12% for HSE06.", "The free path is searched twice, the second time harder, and the lower sound one is kept. ", "Our DFT code warns that the Berry phases' mesh is coarse, but 2×2×4 k-points changed 15 polarisations by 0.3% at most.", "Another quasi-random arrangement of the dopants changed 48 uniform barriers by 11% on average, and 37 meV per formula unit at most."], "starting_state": {"r²SCAN+rVV10": {"a_b_c_A": [5.272, 5.058, 5.098], "volume_per_cation_site_A3": 33.98, "by_element": {"La": {"coordination": 6.4, "bond_A": 2.401, "bader_charge_e": 2.12}, "Hf": {"coordination": 6.7, "bond_A": 2.13, "bader_charge_e": 2.73}, "Zr": {"coordination": 6.6, "bond_A": 2.144, "bader_charge_e": 2.68}, "Gd": {"coordination": 6.8, "bond_A": 2.296, "bader_charge_e": 2.21}, "O": {"coordination": 3.4, "bond_A": 2.142, "bader_charge_e": -1.36}}, "mean_anion_shifts_from_fluorite_A": {"tetragonal_along_a": 0.346, "polar_along_c": 0.28, "antipolar_along_c": 0.278}}, "gap_eV": {"r²SCAN+rVV10": 3.87, "HSE06": 4.93}}, "uniform_reversal": {"by the tetragonal structure": {"motion": "The threefold oxygens go back through their fluorite sites, and the same layers end polar.", "barrier_meV_per_formula_unit": {"r²SCAN+rVV10": 56.1, "r²SCAN": 54.8, "PBEsol": 51.1, "LDA": 48.3, "HSE06": 50.3}, "polarisation_uC_per_cm2": {"r²SCAN+rVV10": 48.0, "r²SCAN": 46.2, "PBEsol": 48.4, "LDA": 50.1}, "steepest_slope_as_a_field_there_and_back_MV_per_cm": {"r²SCAN+rVV10": [10.5, 7.6], "r²SCAN": [10.2, 7.1], "PBEsol": [10.2, 7.6], "LDA": [9.5, 6.7]}, "reversed_state's_energy_meV_per_formula_unit": {"r²SCAN+rVV10": 31.6, "r²SCAN": 29.4, "PBEsol": 27.4, "LDA": 29.0}, "r²SCAN+rVV10": {"band": "It began as a straight one by the undistorted tetragonal structure, since a band by way of the relaxed tetragonal minimum was higher.", "anions'_mean_travel_against_the_cations_A": 0.528, "effective_charge_of_an_anion_over_that_travel_e": -1.96, "images": {"charge_switched_uC_per_cm2": [0.0, 6.3, 12.8, 20.1, 28.5, 38.1, 47.5, 59.1, 70.7, 76.6, 83.3, 89.9, 96.0], "energy_meV_per_formula_unit": [0.0, 5.7, 19.3, 33.8, 43.1, 45.8, 45.9, 50.7, 55.9, 54.3, 46.8, 36.5, 31.6], "largest_force_left_eV_per_A": 0.07}}, "top": {"r²SCAN+rVV10": {"a_b_c_A": [5.235, 5.096, 5.108], "volume_per_cation_site_A3": 34.07, "by_element": {"La": {"coordination": 6.6, "bond_A": 2.37, "bader_charge_e": 2.13}, "Hf": {"coordination": 6.3, "bond_A": 2.126, "bader_charge_e": 2.73}, "Zr": {"coordination": 6.4, "bond_A": 2.144, "bader_charge_e": 2.69}, "Gd": {"coordination": 7.1, "bond_A": 2.302, "bader_charge_e": 2.21}, "O": {"coordination": 3.2, "bond_A": 2.142, "bader_charge_e": -1.36}}, "mean_anion_shifts_from_fluorite_A": {"tetragonal_along_a": 0.285, "polar_along_c": -0.101, "antipolar_along_c": -0.078}}, "gap_eV": {"r²SCAN+rVV10": 4.04, "HSE06": 5.13}}}, "with the layers changing roles": {"motion": "The spacer layers turn polar as the polar ones turn into spacers. Halfway is the Pbcn structure, or the tetragonal one where the antipolar shift vanishes.", "barrier_meV_per_formula_unit": {"r²SCAN+rVV10": 53.0, "r²SCAN": 51.5, "PBEsol": 49.2, "LDA": 47.4, "HSE06": 48.2}, "polarisation_uC_per_cm2": {"r²SCAN+rVV10": 48.0, "r²SCAN": 45.9, "PBEsol": 48.2, "LDA": 50.4}, "steepest_slope_as_a_field_there_and_back_MV_per_cm": {"r²SCAN+rVV10": [10.3, 10.2], "r²SCAN": [10.0, 10.4], "PBEsol": [9.9, 9.6], "LDA": [9.4, 8.8]}, "reversed_state's_energy_meV_per_formula_unit": {"r²SCAN+rVV10": 17.2, "r²SCAN": 14.7, "LDA": 19.5}, "antipolar_shift_near_halfway_A": {"r²SCAN+rVV10": 0.04, "r²SCAN": 0.04, "PBEsol": 0.03, "LDA": 0.03}, "r²SCAN+rVV10": {"anions'_mean_travel_against_the_cations_A": 0.529, "effective_charge_of_an_anion_over_that_travel_e": -1.95, "images": {"charge_switched_uC_per_cm2": [0.0, 6.2, 12.6, 19.1, 24.6, 29.0, 33.0, 38.4, 54.1, 69.2, 77.5, 86.6, 95.9], "energy_meV_per_formula_unit": [0.0, 5.5, 18.5, 31.4, 39.1, 43.1, 45.1, 45.5, 45.5, 52.8, 47.2, 29.1, 17.2], "largest_force_left_eV_per_A": 0.08}}, "top": {"r²SCAN+rVV10": {"a_b_c_A": [5.231, 5.101, 5.107], "volume_per_cation_site_A3": 34.07, "by_element": {"La": {"coordination": 6.6, "bond_A": 2.385, "bader_charge_e": 2.13}, "Hf": {"coordination": 6.4, "bond_A": 2.126, "bader_charge_e": 2.73}, "Zr": {"coordination": 6.3, "bond_A": 2.139, "bader_charge_e": 2.69}, "Gd": {"coordination": 7.2, "bond_A": 2.31, "bader_charge_e": 2.21}, "O": {"coordination": 3.2, "bond_A": 2.14, "bader_charge_e": -1.36}}, "mean_anion_shifts_from_fluorite_A": {"tetragonal_along_a": 0.287, "polar_along_c": -0.091, "antipolar_along_c": 0.095}}, "gap_eV": {"r²SCAN+rVV10": 4.14, "HSE06": 5.23}}}, "across the cation planes": {"motion": "The threefold oxygens go on through a plane of cations, by the Pbcm structure. That moves charge the opposite way to the other two routes.", "barrier_meV_per_formula_unit": {"r²SCAN+rVV10": 138.7, "r²SCAN": 149.7, "PBEsol": 140.3, "LDA": 138.5, "HSE06": 165.8}, "polarisation_uC_per_cm2": {"r²SCAN+rVV10": 65.5, "r²SCAN": 67.0, "PBEsol": 65.8, "LDA": 65.6}, "steepest_slope_as_a_field_there_and_back_MV_per_cm": {"r²SCAN+rVV10": [16.1, 16.6], "r²SCAN": [16.9, 17.2], "PBEsol": [16.6, 16.9], "LDA": [16.9, 17.6]}, "reversed_state's_energy_meV_per_formula_unit": {"r²SCAN+rVV10": -3.3, "r²SCAN": -3.5, "PBEsol": -3.0, "LDA": -2.8}, "r²SCAN+rVV10": {"anions'_mean_travel_against_the_cations_A": 0.694, "effective_charge_of_an_anion_over_that_travel_e": -2.03, "images": {"charge_switched_uC_per_cm2": [0.0, 7.8, 18.4, 31.9, 47.8, 65.2, 83.9, 100.3, 113.2, 123.3, 131.0], "energy_meV_per_formula_unit": [0.0, 8.4, 37.5, 83.2, 123.0, 138.5, 120.5, 79.9, 37.7, 5.4, -3.3], "largest_force_left_eV_per_A": 0.08}}, "top": {"r²SCAN+rVV10": {"a_b_c_A": [5.303, 5.005, 5.016], "volume_per_cation_site_A3": 33.28, "by_element": {"La": {"coordination": 6.3, "bond_A": 2.425, "bader_charge_e": 2.12}, "Hf": {"coordination": 6.2, "bond_A": 2.117, "bader_charge_e": 2.71}, "Zr": {"coordination": 6.1, "bond_A": 2.124, "bader_charge_e": 2.67}, "Gd": {"coordination": 6.7, "bond_A": 2.313, "bader_charge_e": 2.2}, "O": {"coordination": 3.0, "bond_A": 2.115, "bader_charge_e": -1.35}}, "mean_anion_shifts_from_fluorite_A": {"tetragonal_along_a": 0.353, "polar_along_c": 0.614, "antipolar_along_c": 0.615}}, "gap_eV": {"r²SCAN+rVV10": 3.89, "HSE06": 4.91}}}}, "easiest_uniform_route": {"r²SCAN+rVV10": "with the layers changing roles", "r²SCAN": "with the layers changing roles", "PBEsol": "with the layers changing roles or by the tetragonal structure (within 2 meV)", "LDA": "with the layers changing roles or by the tetragonal structure (within 2 meV)", "HSE06": "with the layers changing roles"}, "lowest_free_path_found": {"search": "PET-MAD relaxed 14 paths, towards 3 reversed states. The one that was kept, by its r²SCAN+rVV10 top, began as the route by the tetragonal structure, taken as a moving front. It has 3 high summits in PET-MAD, of which r²SCAN+rVV10 refined 2.", "barrier_meV_per_formula_unit": {"r²SCAN+rVV10": 40.3, "r²SCAN": 39.8, "PBEsol": 35.9, "LDA": 31.9, "HSE06": 35.5}, "r²SCAN+rVV10": {"barrier_eV_per_cell": 1.29, "barrier_over_the_lowest_uniform_one": 0.76, "rows_of_oxygen_at_the_top": {"under a fifth of the way": 0, "on their way": 8, "over four fifths of the way": 0}}, "top": {"r²SCAN+rVV10": {"a_b_c_A": [5.22, 5.097, 5.113], "volume_per_cation_site_A3": 34.01, "by_element": {"La": {"coordination": 7.6, "bond_A": 2.439, "bader_charge_e": 2.14}, "Hf": {"coordination": 6.4, "bond_A": 2.125, "bader_charge_e": 2.73}, "Zr": {"coordination": 6.6, "bond_A": 2.149, "bader_charge_e": 2.69}, "Gd": {"coordination": 7.4, "bond_A": 2.32, "bader_charge_e": 2.21}, "O": {"coordination": 3.3, "bond_A": 2.145, "bader_charge_e": -1.36}}, "mean_anion_shifts_from_fluorite_A": {"tetragonal_along_a": 0.285, "polar_along_c": -0.081, "antipolar_along_c": -0.065}}, "gap_eV": {"r²SCAN+rVV10": 4.37, "HSE06": 5.51}}}, "changes": {"from": "Hf0.5Zr0.5O2, stress-free", "the barrier to uniform reversal by the tetragonal structure, in meV per formula unit": {"r²SCAN+rVV10": -6.1, "r²SCAN": -6.3, "PBEsol": -8.1, "LDA": -8.6, "HSE06": -9.1, "methods_agree_on_the_sign": "yes"}, "the barrier to uniform reversal with the layers changing roles, in meV per formula unit": "Not compared, as the two cases' bands pass by different structures halfway.", "the barrier to uniform reversal across the cation planes, in meV per formula unit": {"r²SCAN+rVV10": -9.5, "r²SCAN": -12.1, "PBEsol": -12.1, "LDA": -9.8, "HSE06": -15.7, "methods_agree_on_the_sign": "yes"}, "the barrier on the lowest free path found, in meV per formula unit": {"methods_agree_on_the_sign": "yes", "note": "The two paths lead to different reversed states, by different routes, which the methods can rank differently."}, "the polarisation that reverses by the tetragonal structure, in μC/cm²": {"r²SCAN+rVV10": -5.8, "r²SCAN": -5.8, "PBEsol": -6.1, "LDA": -6.6, "methods_agree_on_the_sign": "yes"}, "the polarisation that reverses across the cation planes, in μC/cm²": {"r²SCAN+rVV10": -1.8, "r²SCAN": -1.5, "PBEsol": -1.2, "LDA": -1.1, "methods_agree_on_the_sign": "yes"}}, "r²SCAN+rVV10_structure_at_the_top_with_the_layers_changing_roles": {"cell_A": [[10.463, 0.0, 0.0], [0.0, 10.201, 0.0], [0.0, 0.0, 10.215]], "fractional_positions": {"La": "0.9955 0.9950 0.0152", "Hf": "0.0086 0.0013 0.5285; 0.9937 0.2623 0.7789; 0.0106 0.4916 0.5234; 0.9872 0.7571 0.2797; 0.2562 0.2552 0.5229; 0.2543 0.7565 0.5228; 0.4889 0.2496 0.2726; 0.4951 0.2568 0.7677; 0.5082 0.4933 0.0293; 0.5027 0.4984 0.5214; 0.4896 0.7535 0.2775; 0.7421 0.0207 0.7608; 0.7533 0.2566 0.0297; 0.7578 0.2657 0.5277; 0.7438 0.7435 0.0340", "Zr": "0.9894 0.2542 0.2768; 0.0064 0.4998 0.0325; 0.0140 0.7307 0.7535; 0.2393 0.9947 0.2728; 0.2486 0.0022 0.7694; 0.2584 0.2474 0.0231; 0.2493 0.4952 0.7794; 0.2591 0.7534 0.0273; 0.5136 0.0011 0.0219; 0.5015 0.9999 0.5220; 0.4945 0.7455 0.7651; 0.7432 0.0034 0.2762; 0.7435 0.5004 0.2806; 0.7488 0.5120 0.7787; 0.7569 0.7626 0.5301", "Gd": "0.2458 0.4994 0.2713", "O": "0.1593 0.1161 0.1317; 0.0784 0.1073 0.3747; 0.1637 0.1077 0.6165; 0.1027 0.1201 0.8610; 0.0990 0.3637 0.1450; 0.1357 0.3622 0.4062; 0.1062 0.3695 0.6504; 0.1514 0.3643 0.8973; 0.1523 0.6163 0.1155; 0.0834 0.6208 0.3891; 0.1534 0.6208 0.6367; 0.0916 0.5994 0.8737; 0.1091 0.8592 0.1581; 0.1441 0.8711 0.4026; 0.1075 0.8701 0.6439; 0.1511 0.8602 0.8877; 0.4104 0.1299 0.1304; 0.3327 0.1423 0.3757; 0.4057 0.1349 0.6323; 0.3492 0.1379 0.8786; 0.3639 0.3721 0.1396; 0.3989 0.3772 0.4035; 0.3543 0.3775 0.6480; 0.4038 0.3879 0.8917; 0.4081 0.6336 0.1335; 0.3479 0.6471 0.3903; 0.4029 0.6285 0.6347; 0.3437 0.6403 0.8789; 0.3547 0.8798 0.1496; 0.3931 0.8880 0.3971; 0.3567 0.8764 0.6463; 0.4156 0.8827 0.8939; 0.6581 0.1115 0.1300; 0.5827 0.1084 0.3752; 0.6488 0.1363 0.6301; 0.5970 0.1283 0.8810; 0.6048 0.3606 0.1476; 0.6439 0.3680 0.4002; 0.6060 0.3862 0.6527; 0.6534 0.3859 0.9030; 0.6524 0.6047 0.1366; 0.5878 0.6121 0.3828; 0.6520 0.6341 0.6432; 0.5995 0.6341 0.8964; 0.5986 0.8594 0.1405; 0.6437 0.8668 0.3964; 0.6075 0.8864 0.6529; 0.7014 0.8968 0.9087; 0.8933 0.1450 0.1422; 0.8304 0.1444 0.3871; 0.9057 0.1395 0.6345; 0.8464 0.1439 0.8807; 0.8505 0.3876 0.1483; 0.8917 0.3891 0.4009; 0.8559 0.3868 0.6525; 0.8983 0.3928 0.8975; 0.9021 0.6359 0.1376; 0.8316 0.6477 0.3825; 0.9029 0.6305 0.6265; 0.8512 0.6671 0.8796; 0.8456 0.8727 0.1530; 0.8942 0.8891 0.4037; 0.8621 0.8845 0.6659"}}, "run_times": ["tighter r²SCAN+rVV10 relaxations of the phases in our DFT code, 13 runs (95 atoms): 55 to 106 s each on 8 vCPUs (AMD EPYC 9755).", "one route's r²SCAN+rVV10 relaxations and elastic bands in our DFT code, with starts and steps from PET-MAD, 4 runs (95 atoms): 831 to 1,616 s each on 8 vCPUs (AMD EPYC 9755).", "a search for paths with PET-MAD, and its r²SCAN+rVV10 saddles in our DFT code, 2 runs (95 atoms): 1,227 to 1,351 s each on 16 vCPUs (AMD EPYC 9755, Intel Xeon 6975P-C).", "r²SCAN+rVV10 single points in our DFT code, with a search for lower electronic states and Bader charges (95 atoms): 1,902 s on 8 vCPUs (AMD EPYC 9755).", "the phases, bands and saddle relaxed again in r²SCAN, in our DFT code, with steps from PET-MAD (95 atoms): 1,941 s on 8 vCPUs (AMD EPYC 9755).", "tighter r²SCAN relaxations of the phases in our DFT code (95 atoms): 260 s on 8 vCPUs (AMD EPYC 9755).", "r²SCAN single points in our DFT code, with a search for lower electronic states (95 atoms): 721 s on 8 vCPUs (AMD EPYC 9755).", "the phases, bands and saddle relaxed again in PBEsol, in our DFT code, with steps from PET-MAD (95 atoms): 1,574 s on 8 vCPUs (AMD EPYC 9755).", "tighter PBEsol relaxations of the phases in our DFT code (95 atoms): 257 s on 8 vCPUs (AMD EPYC 9755).", "PBEsol single points in our DFT code, with a search for lower electronic states (95 atoms): 487 s on 8 vCPUs (AMD EPYC 9755).", "the phases, bands and saddle relaxed again in LDA, in our DFT code, with steps from PET-MAD (95 atoms): 1,712 s on 8 vCPUs (AMD EPYC 9755).", "tighter LDA relaxations of the phases in our DFT code (95 atoms): 150 s on 8 vCPUs (AMD EPYC 9755).", "LDA single points in our DFT code, with a search for lower electronic states (95 atoms): 491 s on 8 vCPUs (AMD EPYC 9755).", "HSE06 single points in our DFT code, with a search for lower electronic states (95 atoms): 74 s on one H100.", "r²SCAN+rVV10 single points in our DFT code, with a search for lower electronic states and Berry phases (95 atoms): 2,928 s on 8 vCPUs (AMD EPYC 9755).", "r²SCAN single points in our DFT code, with a search for lower electronic states and Berry phases (95 atoms): 2,498 s on 8 vCPUs (AMD EPYC 9755).", "PBEsol single points in our DFT code, with a search for lower electronic states and Berry phases (95 atoms): 1,398 s on 8 vCPUs (AMD EPYC 9755).", "LDA single points in our DFT code, with a search for lower electronic states and Berry phases (95 atoms): 1,594 s on 8 vCPUs (AMD EPYC 9755).", "r²SCAN+rVV10 single points in our DFT code, with a search for lower electronic states, 2 runs (95 atoms): 290 to 299 s each on 8 vCPUs (AMD EPYC 9755)."]}